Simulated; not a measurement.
{"formula": "MgVPt6", "space_group": "P4/mmm", "property": "relaxed structure and formation energy", "method": {"name": "r²SCAN", "program": "our DFT code", "known_error": "On magnetic metals in our tests, it missed measured formation enthalpies by 0.08 eV per atom and volumes by 2% on average. Its competing phases and elements may have used any of our builds. Put on one zero, their energies agreed within 0.13 meV per atom in nine of ten, but about one magnetic run in fifty ended in another state."}, "notes": ["A learned potential took the relaxation's first steps, and DFT finished it. No distortion of lower symmetry was looked for, except any that an order of spins or orbitals brings, so the crystal may be unstable against one.", "The values with spin–orbit coupling rest on a further run, with no atom moved and the spins started along c. All the others leave it out. In our tests on six compounds, our DFT code and VASP differed by 0.01 eV per atom on average in the coupling's effect on the formation energy.", "The hull is built from a list of measured and predicted phases of these elements, in the same method. Most of those were relaxed by a learned potential and then loosely by DFT, which in a few left the potential's cell as it was.", "In our tests the cohesive energies of 22 transition metals missed by 0.4 eV per atom on average, and a compound carries its elements' errors in proportion.", "The states at the Fermi level are averaged over about 0.1 eV.", "A label such as Pt1 counts that element's sites, in the structure's order.", "The formation energy is relative to hcp Mg, bcc V and fcc Pt.", "Our list of phases has no other structure of this formula, so none was compared.", "r²SCAN can give a metal moments that are too large, or that the real one lacks, and can choose the wrong order."], "values": {"formation_energy_eV_per_atom": -0.613, "energy_above_hull_meV_per_atom": 0, "cohesive_energy_eV_per_atom": 5.67, "band_gap_eV": 0.0, "states_at_fermi_level_per_eV_per_atom": 0.8, "unenhanced_sommerfeld_coefficient_mJ_per_K2_per_mol_of_atoms": 1.88, "density_g_per_cm3": 17.35, "volume_Å3_per_atom": 14.9, "magnetic_order": "antiferromagnetic", "kind_of_order_is_decided_in_this_method": true, "net_moment_μB_per_formula_unit": 0.0, "formation_energy_with_spin_orbit_eV_per_atom": -0.593, "band_gap_with_spin_orbit_eV": 0.0, "states_at_fermi_level_with_spin_orbit_per_eV_per_atom": 0.8, "dimensions_of_bonding": 3, "is_polar": false, "nearest_neighbours_Å": {"Pt–Pt": 2.72, "V–Pt": 2.72, "Mg–Pt": 2.76}, "neighbours": {"Mg": "12 Pt (4 at 2.76 and 8 at 2.80 Å) [cuboctahedron]", "V": "12 Pt (8 at 2.72 and 4 at 2.76 Å) [cuboctahedron]", "Pt1": "4 Mg at 2.76 Å and 8 Pt at 2.80 Å [cuboctahedron]", "Pt2": "8 Pt at 2.72 Å and 4 V at 2.76 Å [cuboctahedron]", "Pt3": "2 V at 2.72 Å, 8 Pt (2 at 2.72, 4 at 2.76 and 2 at 2.80 Å) and 2 Mg at 2.80 Å [cuboctahedron]"}, "shortest_distances_of_other_pairs_Å": {"Mg–Mg": 3.91, "V–V": 3.91, "Mg–V": 3.91}, "lowest_mixture_of_other_formulas": [{"formula": "Mg2VPt9", "space_group": "P4/mmm", "share_of_atoms": 0.5, "formation_energy_eV_per_atom": -0.616, "structure_is_from": "Alexandria"}, {"formula": "MgV2Pt9", "space_group": "P4/mmm", "share_of_atoms": 0.5, "formation_energy_eV_per_atom": -0.585, "structure_is_from": "Alexandria"}], "energy_above_that_mixture_meV_per_atom": -13}, "structure": {"cell": {"a": 3.906, "c": 7.817}, "sites": [["Mg", "1a", 0, 0, 0], ["V", "1b", 0, 0, 0.5], ["Pt", "1c", 0.5, 0.5, 0], ["Pt", "1d", 0.5, 0.5, 0.5], ["Pt", "4i", 0, 0.5, 0.2572]], "relaxed_in": "r²SCAN", "before_relaxation": {"source": "a calculated one from the Alexandria database", "space_group": "P4/mmm", "cell": {"a": 3.937, "c": 7.869}, "sites": [["Mg", "1a", 0, 0, 0], ["V", "1b", 0, 0, 0.5], ["Pt", "1c", 0.5, 0.5, 0], ["Pt", "1d", 0.5, 0.5, 0.5], ["Pt", "4i", 0, 0.5, 0.2593]]}}, "notes_on_the_results": {"notes": ["The relaxed crystal is itself among the listed phases, one from Alexandria."]}, "run_times": {"relaxation_and_ground_state": ["The learned potential PET-OMat, first guess at the structure, which DFT may not use (8 atoms): 12 s on 4 vCPUs (AMD EPYC).", "Our DFT code, r²SCAN single point, 11 runs: from 9 s (8 atoms, 384 k-points, light settings) to 41 s (16 atoms, 200 k-points, spin-polarised, light settings) on 4 vCPUs (AMD EPYC), summing to 4.0 min.", "Our DFT code, r²SCAN single point, 3 runs (16 atoms, spin-polarised): from 18 s (192 k-points, light settings) to 32 s (392 k-points) on 16 vCPUs (AMD EPYC), summing to 70 s.", "Our DFT code, r²SCAN relaxation (8 atoms, 294 k-points, spin-polarised, 4 steps): 15 s on 16 vCPUs (AMD EPYC).", "Our DFT code, r²SCAN single point with band energies (16 atoms, 392 k-points, bands at 111 k-points, spin-polarised): 41 s on 16 vCPUs (AMD EPYC).", "Our DFT code, r²SCAN single point with density of states (16 atoms, 98 k-points, 784-point k-mesh for the density of states, spin-polarised): 27 s on 16 vCPUs (AMD EPYC).", "Our DFT code, r²SCAN+SOC single point with density of states (16 atoms, 98 k-points, 784-point k-mesh for the density of states): 79 s on 16 vCPUs (AMD EPYC).", "Together these used 79 vCPU-minutes."]}}